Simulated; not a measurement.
{"formula": "Gd2W3O12", "space_group": "Pba2", "property": "magnetic ground state among collinear orders", "method": {"name": "r²SCAN", "program": "dft", "known_error": "On compounds whose moments are Gd's in our tests, it told rightly whether a magnet has a net moment or is an antiferromagnet in 74 of 88, and gave a net moment to 14 of the 68 antiferromagnets. Its competing phases and elements may have used any of our builds. Put on one zero, their energies agreed within 0.13 meV per atom in nine of ten, but about one magnetic run in fifty ended in another state."}, "notes": ["The moments are spins alone, and a site's is that within a sphere whose radius is about 0.4 of its atom's shortest bond.", "A label such as Gd1 counts that element's sites, in the structure's order.", "The values with spin–orbit coupling rest on a further run, with no atom moved and the spins started along c. All the others leave it out.", "In a wide-gap oxide of Ti, V, Nb, Ta, Mo or W, the gap in r²SCAN is typically 0 to 15% below the measured edge of absorption, by our tests."], "caution": "Some of these results are doubtful; see the notes after them.", "structure": {"cell": {"a": 10.452, "b": 10.487, "c": 10.722}, "sites": [["Gd", "4c", 0.0067, 0.1888, 0], ["Gd", "4c", 0.189, 0.5043, 0.4751], ["W", "4c", 0.0027, 0.7932, 0.3807], ["W", "4c", 0.2055, 0.5115, 0.0937], ["W", "4c", 0.2427, 0.7565, 0.7371], ["O", "4c", 0.0065, 0.3716, 0.4279], ["O", "4c", 0.0213, 0.195, 0.2179], ["O", "4c", 0.1147, 0.3858, 0.0283], ["O", "4c", 0.1239, 0.8292, 0.831], ["O", "4c", 0.118, 0.1178, 0.4571], ["O", "4c", 0.1289, 0.9944, 0.0488], ["O", "4c", 0.1441, 0.1809, 0.8358], ["O", "4c", 0.1551, 0.6632, 0.0411], ["O", "4c", 0.1578, 0.8475, 0.4198], ["O", "4c", 0.1695, 0.6429, 0.6377], ["O", "4c", 0.1822, 0.3741, 0.6434], ["O", "4c", 0.1921, 0.5105, 0.2578]], "relaxed_in": "r²SCAN", "starting_structure": "a calculated one from the Alexandria database"}, "values": {"magnetic_order": "antiferromagnetic", "kind_of_order_is_decided_in_this_method": false, "net_moment_μB_per_formula_unit": 0.0, "site_moments_μB": {"Gd1": [6.86, -6.86], "Gd2": [6.86, -6.86]}, "with_spin_orbit": {"sizes_of_spin_moments_μB": {"Gd": 6.83}}, "without_it_on_the_same_k_points": {"sizes_of_spin_moments_μB": {"Gd": 6.86}}, "list_of_orders": [{"order": "the ground state's order (spins opposed in all of the Gd2–Gd2 pairs at 3.95 Å, all of the Gd1–Gd1 pairs at 5.38 Å, all of the Gd2–Gd2 pairs at 5.40 Å and half of the Gd1–Gd2 pairs at 6.75 Å)", "energy_meV_per_magnetic_atom": -0.1}, {"order": "spins opposed in all of the Gd2–Gd2 pairs at 3.95 Å, none of the Gd1–Gd1 pairs at 5.38 Å, all of the Gd2–Gd2 pairs at 5.40 Å and all of the Gd1–Gd2 pairs at 6.75 Å", "energy_meV_per_magnetic_atom": -0.1}, {"order": "spins opposed in all of the Gd2–Gd2 pairs at 3.95 Å, none of the Gd1–Gd1 pairs at 5.38 Å, all of the Gd2–Gd2 pairs at 5.40 Å and none of the Gd1–Gd2 pairs at 6.75 Å", "energy_meV_per_magnetic_atom": -0.1}, {"order": "parallel spins", "energy_meV_per_magnetic_atom": 0}]}, "ground_state": {"method": "r²SCAN", "program": "dft", "energy_above_hull_meV_per_atom": 23}, "notes_on_the_results": {"notes": ["By their coarse meshes of k-points, the list's energies can be several meV off.", "The lowest orders that were compared lie within 1 meV per magnetic atom of each other, so in this method the crystal would order only below about 10 K, if at all, unless other pairs of spins couple more strongly.", "The crystal lies 23 meV per atom above another structure of this formula, one from the Materials Project in space group C2/c.", "The magnetic order is undecided, since the lowest states are too close to rank with confidence. One of them has a net moment of 3.5 μB per formula unit, and the values are for another. Spins are opposed in all of the Gd2–Gd2 pairs at 3.95 Å and in all of the Gd1–Gd1 pairs at 3.96 Å. The spins form alternating (111) layers, 2.3 to 3.8 Å apart.", "This is the lowest state found from 53 collinear starts. The list's distances and energies, per Gd, are from rougher runs with fewer k-points, on the structure relaxed from parallel spins. With the full k-points, and relaxed only where that promised a gain, this state lies 0.1 meV per Gd below parallel spins. Relaxing this order promised next to no gain, so its structure is the one to which the parallel start relaxed. The list leaves out further states, from −0.1 up."]}}